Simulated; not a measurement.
{"formula": "FeCr2IrO8", "space_group": "Cmmm", "property": "relaxed structure and formation energy", "method": {"name": "r²SCAN+U (U = 2.5 eV on Fe and 1 eV on Cr)", "program": "our DFT code", "known_error": "On oxides and halides with a U in our tests, it missed measured formation enthalpies by 0.03 eV per atom and volumes by 1% on average. Its competing phases and elements may have used any of our builds. Put on one zero, their energies agreed within 0.13 meV per atom in nine of ten, but about one magnetic run in fifty ended in another state."}, "notes": ["A learned potential took the relaxation's first steps, and DFT finished it. No distortion of lower symmetry was looked for, except any that an order of spins or orbitals brings, so the crystal may be unstable against one.", "The values with spin–orbit coupling rest on a further run, with no atom moved and the spins started along c. All the others leave it out. In our tests on six compounds, our DFT code and VASP differed by 0.01 eV per atom on average in the coupling's effect on the formation energy.", "The hull is built from a list of measured and predicted phases of these elements, in the same method. Most of those were relaxed by a learned potential and then loosely by DFT, which in a few left the potential's cell as it was.", "The energies of the metals with a U, and of O₂, F₂ and Cl₂, each have a shift that is fitted to measured formation enthalpies.", "The states at the Fermi level are averaged over about 0.1 eV.", "A label such as O1 counts that element's sites, in the structure's order.", "The formation energy is relative to Fe's fitted energy, Cr's fitted energy, fcc Ir and O₂'s fitted energy.", "Our list of phases has no other structure of this formula, so none was compared.", "The magnetic orders were compared without spin–orbit coupling, which is strong on Ir, and can change which is lowest.", "r²SCAN+U can choose the wrong magnetic order, or give one to a crystal that really has none."], "caution": "Some of these results are doubtful; see the notes after them.", "structure": {"cell": {"a": 6.337, "b": 6.371, "c": 5.968}, "sites": [["Fe", "2a", 0, 0, 0], ["Cr", "4l", 0, 0.5, 0.2448], ["Ir", "2d", 0, 0, 0.5], ["O", "4g", 0.3093, 0, 0], ["O", "4h", 0.3037, 0, 0.5], ["O", "8n", 0, 0.2035, 0.2582]], "relaxed_in": "r²SCAN+U (U = 2.5 eV on Fe and 1 eV on Cr)", "before_relaxation": {"source": "a calculated one from the Alexandria database", "space_group": "Cmmm", "cell": {"a": 6.401, "b": 6.503, "c": 6.119}, "sites": [["Fe", "2a", 0, 0, 0], ["Cr", "4l", 0, 0.5, 0.2461], ["Ir", "2d", 0, 0, 0.5], ["O", "4g", 0.3055, 0, 0], ["O", "4h", 0.3014, 0, 0.5], ["O", "8n", 0, 0.1968, 0.2593]]}}, "values": {"formation_energy_eV_per_atom": -1.637, "energy_above_hull_meV_per_atom": 40, "band_gap_eV": 0.0, "states_at_fermi_level_per_eV_per_atom": 0.43, "unenhanced_sommerfeld_coefficient_mJ_per_K2_per_mol_of_atoms": 1.02, "density_g_per_cm3": 6.62, "volume_Å3_per_atom": 10.04, "magnetic_order": "ferrimagnetic", "kind_of_order_is_decided_in_this_method": true, "net_moment_μB_per_formula_unit": 1.74, "formation_energy_with_spin_orbit_eV_per_atom": -1.648, "band_gap_with_spin_orbit_eV": 0.0, "states_at_fermi_level_with_spin_orbit_per_eV_per_atom": 0.37, "dimensions_of_bonding": 3, "is_polar": false, "nearest_neighbours_Å": {"Cr–O": 1.89, "Ir–O": 1.92, "Fe–O": 1.96}, "neighbours": {"Fe": "6 O (2 at 1.96 and 4 at 2.01 Å) [FeO₆ octahedron, angles 80 to 100°]", "Cr": "6 O (2 at 1.89, 2 at 1.90 and 2 at 1.97 Å) [CrO₆ octahedron, angles 78 to 101°]", "Ir": "6 O (2 at 1.92 and 4 at 1.94 Å) [IrO₆ octahedron, angles 84 to 96°]", "O1": "2 Cr at 1.90 Å and 1 Fe at 1.96 Å", "O2": "1 Ir at 1.92 Å and 2 Cr at 1.97 Å", "O3": "1 Cr at 1.89 Å, 1 Ir at 1.94 Å and 1 Fe at 2.01 Å"}, "shortest_distances_of_other_pairs_Å": {"Cr–Cr": 2.92, "Fe–Ir": 2.98, "Fe–Cr": 3.49, "Cr–Ir": 3.52}, "lowest_mixture_of_other_formulas": [{"formula": "CrIrO4", "space_group": "Cmmm", "share_of_atoms": 0.5, "formation_energy_eV_per_atom": -1.591, "structure_is_from": "the Materials Project"}, {"formula": "Fe2Cr3O12", "space_group": "Pbcn", "share_of_atoms": 0.236, "formation_energy_eV_per_atom": -1.631, "structure_is_from": "the Materials Project"}, {"formula": "Fe2O3", "space_group": "R-3c", "share_of_atoms": 0.139, "formation_energy_eV_per_atom": -1.703, "structure_is_from": "the Materials Project"}, {"formula": "CrO2", "space_group": "P4_2/mnm", "share_of_atoms": 0.125, "formation_energy_eV_per_atom": -2.077, "structure_is_from": "the Materials Project"}], "energy_above_that_mixture_meV_per_atom": 40}, "notes_on_the_results": {"notes": ["Through its 6 O, Fe shares edges with 2 Ir, and corners with 8 Cr. Through its 6 O, Cr shares edges with 2 Cr, and corners with 4 Fe and 4 Ir. Through its 6 O, Ir shares edges with 2 Fe, and corners with 8 Cr.", "Occupations of the d shells' natural orbitals, out of 1 for each spin, with U = 1 eV on Cr and 2.5 eV on Fe: Fe, majority 1.00 × 2, 0.99 × 2, 0.97 and minority 0.28, 0.25, 0.15, 0.09, 0.05; Cr, majority 0.97, 0.86, 0.69, 0.38, 0.35 and minority 0.30 × 2, 0.16, 0.15, 0.10.", "The electrons with a U may settle in several states, and this is the lowest that a search found in this cell.", "The crystal comes out as a metal with its U, which suits insulators: a U favours moments, and an order of charges or orbitals that would open a gap can be missed."]}, "run_times": {"relaxation_and_ground_state": ["The learned potential PET-OMat, first guess at the structure, which DFT may not use (12 atoms): 15 s on 4 vCPUs (Intel Xeon).", "Our DFT code, r²SCAN+U single point, 5 runs (12 atoms, spin-polarised): from 22 s (144 k-points, light settings) to 47 s (150 k-points, light settings) on 4 vCPUs (AMD EPYC), summing to 2.5 min.", "Our DFT code, r²SCAN+U single point, 2 runs (24 atoms, 96 k-points, spin-polarised, light settings): 25 s each on 16 vCPUs (AMD EPYC).", "Our DFT code, r²SCAN+U search for the lowest filling of the orbitals, 2 runs (12 atoms, 32 k-points, spin-polarised, light settings): 11 to 12 s each on 4 vCPUs (AMD EPYC).", "Our DFT code, r²SCAN+U single point, 20 runs (12 atoms): from 7 s (72 k-points, spin-polarised) to 23 s (150 k-points, spin-polarised, light settings) on 4 vCPUs (AMD EPYC), summing to 4.1 min.", "Our DFT code, r²SCAN+U single point, 15 runs (spin-polarised): from 9 s (24 atoms, 96 k-points, light settings) to 33 s (24 atoms, 384 k-points) on 16 vCPUs (AMD EPYC), summing to 4.5 min.", "Our DFT code, r²SCAN+U relaxation, 4 runs (spin-polarised): from 15 s (12 atoms, 300 k-points, 6 steps) to 39 s (12 atoms, 720 k-points, 5 steps) on 16 vCPUs (AMD EPYC), summing to 1.8 min.", "Our DFT code, r²SCAN+U single point with band energies (12 atoms, 720 k-points, bands at 310 k-points, spin-polarised): 26 s on 16 vCPUs (AMD EPYC).", "Our DFT code, r²SCAN+U single point with density of states (12 atoms, 245 k-points, 1,960-point k-mesh for the density of states, spin-polarised): 19 s on 16 vCPUs (AMD EPYC).", "Our DFT code, r²SCAN+U+SOC single point with density of states (12 atoms, 245 k-points, 1,960-point k-mesh for the density of states): 76 s on 16 vCPUs (AMD EPYC).", "Together these used 2.9 vCPU-hours."]}}